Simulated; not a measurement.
{"formula": "CaAg2MgF6", "space_group": "P2_1/c", "property": "elastic stiffness", "method": {"name": "r²SCAN, from the stresses under strains of about 1% with the atoms relaxed, at 0 K", "program": "dft", "known_error": "In our tests of r²SCAN on semiconductors and insulators without moments, the bulk modulus was typically 6% from the measured one (167 crystals), and the shear modulus 4%, mostly too high (57)."}, "notes": ["The constants are the independent ones, in Voigt's notation, with x along a and y in the plane of a and b.", "The first three moduli are a polycrystal's, as Hill's means of Reuss's and Voigt's bounds, and they give the sound speeds and the Debye temperature. The hydrostatic bulk modulus is a single crystal's, in the limit of zero pressure. The minimum conductivity is Cahill's estimate of what vibrations alone would carry in the same solid fully disordered, at high temperature, and isn't the crystal's.", "An elastically stable crystal can still have unstable vibrations.", "The remaining notes are on the crystal's structure and ground state.", "r²SCAN puts Cu's and Ag's filled d levels too high, so such a compound's gap is typically 1 to 2 eV too narrow, and can close."], "structure": {"cell": {"a": 5.703, "b": 5.812, "c": 9.879, "beta": 124.78}, "sites": [["Ag", "4e", 0.2645, 0.0446, 0.7503], ["Ca", "2a", 0, 0, 0], ["Mg", "2d", 0.5, 0, 0.5], ["F", "4e", 0.1645, 0.0345, 0.2668], ["F", "4e", 0.2759, 0.6937, 0.0524], ["F", "4e", 0.3682, 0.2223, 0.0569]], "relaxed_in": "r²SCAN", "starting_structure": "a calculated one from the Alexandria database"}, "values": {"bulk_modulus_GPa": 81.7, "shear_modulus_GPa": 26.5, "young_modulus_GPa": 71.8, "poisson_ratio": 0.35, "elastically_stable": true, "elastic_constants_GPa": {"C11": 116, "C12": 71.4, "C13": 62.7, "C22": 116, "C23": 55.6, "C33": 124, "C44": 26.1, "C55": 21.9, "C66": 32.6, "C15": 0.9, "C25": 3.6, "C35": -5.2, "C46": 4.4}, "density_g_per_cm3": 4.87, "hydrostatic_bulk_modulus_GPa": 81.6, "bulk_modulus_bounds_GPa": [81.6, 81.8], "shear_modulus_bounds_GPa": [25.8, 27.2], "universal_anisotropy_index": 0.28, "bulk_over_shear_modulus": 3.08, "young_moduli_along_x_y_z_GPa": [64.1, 68.4, 84.2], "linear_compressibilities_along_x_y_z_per_TPa": [3.63, 4.3, 4.31], "longitudinal_sound_speed_km_per_s": 4.9, "transverse_sound_speed_km_per_s": 2.33, "mean_sound_speed_km_per_s": 2.63, "debye_temperature_K": 329, "minimum_lattice_thermal_conductivity_W_per_m_K": 0.94}, "ground_state": {"method": "r²SCAN", "program": "dft", "energy_above_hull_meV_per_atom": 37, "magnetic_order": "none"}, "run_times": {"this_property": ["r²SCAN relaxation in a fixed cell for the elastic constants, 9 runs (20 atoms, 72 k-points): from 12 s (3 steps) to 23 s (5 steps) on 16 vCPUs (AMD EPYC), summing to 2.4 min."]}}